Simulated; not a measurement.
{"formula": "Hf4GaC2S", "space_group": "P-6m2", "property": "plasma frequency and Fermi velocity", "method": {"name": "r²SCAN", "program": "The DFT code and BoltzTraP2 26.3.1", "known_error": "In our tests on 28 metals, its plasma frequencies missed the measured ones by 13% in the median and were mostly too high, most of all in the magnets Fe and FeSn, at 1.7 and 2.6 times the measured."}, "notes": ["BoltzTraP2 interpolated the bands from 132 irreducible k-points. The sums over the Fermi surface are at 300 K, without spin–orbit coupling. The plasma frequency is Drude's, unscreened. All electrons are taken to have one mean free path λ, which isn't calculated. Correlations that make electrons heavier are left out."], "structure": {"cell": {"a": 3.33, "c": 12.949}, "sites": [["Hf", "2g", 0, 0, 0.3597], ["Hf", "2h", "1/3", "2/3", 0.171], ["Ga", "1a", 0, 0, 0], ["C", "2i", "2/3", "1/3", 0.2659], ["S", "1d", "1/3", "2/3", 0.5]], "relaxed_in": "r²SCAN", "starting_structure": "a calculated one from the Open Quantum Materials Database"}, "values": {"plasma_frequency_eV": 3.38, "rms_fermi_velocity_1e5_m_per_s": 6.01, "resistivity_times_mean_free_path_1e-16_ohm_m2": 26.2, "lowest_plasma_frequency_eV": 2.17, "highest_plasma_frequency_eV": 3.85, "resistivity_times_mean_free_path_along_best_axis_1e-16_ohm_m2": 20.6, "resistivity_times_mean_free_path_along_worst_axis_1e-16_ohm_m2": 57.5}, "ground_state": {"method": "r²SCAN", "program": "dft", "energy_above_hull_meV_per_atom": 10, "magnetic_order": "none"}, "notes_on_the_results": {"notes": ["The plasma frequency is 3.85 eV in the ab plane and 2.17 along c, with a root mean square of 3.38.", "The resistivity times λ is 20.6 × 10⁻¹⁶ Ω m² in the ab plane and 57.5 along c, with a harmonic mean of 26.2."]}, "run_times": {"this_property": ["r²SCAN single point with band energies, 2 runs (8 atoms, 432 k-points): 30 s (bands at 72 k-points) and 76 s (bands at 132 k-points) on 4 vCPUs (Intel Xeon).", "r²SCAN single point with band energies (8 atoms, 432 k-points, bands at 320 k-points): 33 s on 16 vCPUs (Intel Xeon).", "BoltzTraP2, band interpolation and Boltzmann transport, 2 runs (8 atoms, 5 bands): 5 s (72 irreducible k-points) and 6 s (132 irreducible k-points) on 4 vCPUs (AMD EPYC).", "Together these used 17 vCPU-minutes."]}}